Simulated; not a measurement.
{"formula": "InN", "space_group": "P6_3mc", "property": "the optical frequencies, with the atoms that move in each", "method": {"name": "lattice dynamics at Γ, starting from the crystal as relaxed in vdW-DF2", "program": "VASP 6.6.1", "run_in": "vdW-DF2", "as_run": ["VASP calculated the vibrations at Γ from displacements in vdW-DF2, for the relaxed crystal."], "in_general": "The harmonic frequencies at the zone centre of the primitive cell are calculated in the ground state's own method and magnetic order, for a metal or an insulator. They leave out the longitudinal shift, anharmonicity and the rest of the zone, so they can't show that a crystal is stable. Against 15 or more crystals' measurements, r²SCAN's and HSE06's highest frequency was typically 2 or 3% off, more if soft. Our DFT code gives the force constants, or VASP the forces on displaced atoms, from which our own scripts take them. The scripts impose the crystal's symmetry and the acoustic sum rule, and find the modes."}, "notes": ["VASP calculated the vibrations at Γ from displacements in vdW-DF2, for the relaxed crystal."], "structure": {"cell": {"a": 3.652, "c": 5.931}, "sites": [["In", "2b", "1/3", "2/3", 0], ["N", "2b", "1/3", "2/3", 0.3775]], "relaxed_in": "vdW-DF2", "starting_structure": "a measured one from the Crystallography Open Database"}, "values": {"lowest_optical_vibration_at_Γ_in_cm⁻¹": 83, "highest_vibration_at_Γ_without_the_longitudinal_shift_in_cm⁻¹": 504}, "notes_on_the_results": {"notes": ["Optical vibrations at Γ in cm⁻¹, each with the element that has the largest share of its kinetic energy: 83 (×2, 92% In), 207 (100% In), 394 (89% N), 415 (×2, 89% N), 424 (×2, 92% N), 504 (100% N).", "Each element's frequency in cm⁻¹, if one of its atoms moved in every primitive cell, all in step, with the other atoms held, as a root mean square over sites and directions: In 151 and N 415. That leaves out the forces between an atom and its own copies, the nearest 3.7 Å away, so an atom that moved alone could be far faster. The root mean square of all the frequencies at Γ, with the three acoustic ones as zero, is 312 cm⁻¹."]}, "run_times": {"this_calculation": ["VASP, vdW-DF2 forces in one displaced cell for Γ phonons, 4 runs (4 atoms, 3,564 k-points): 3.4 to 4.5 min each on 16 vCPUs (AMD EPYC), summing to 16 min."]}}